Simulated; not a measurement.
{"formula": "Sc0.5Dy0.5AlO3", "space_group": "Pnma", "property": "random alloy", "of": {"alloy": "Sc1-xDyxAlO3", "x": 0.5}, "method": {"name": "r²SCAN on a special quasirandom cell of 120 atoms, at 0 K and without the entropy of mixing; the gap is HSE06's without spin–orbit coupling, self-consistent on one k-point, plus what a dense mesh adds in the end members, and with degenerate band edges averaged", "program": "Our DFT code, and icet 4.0 for the arrangement"}, "notes": ["Real 4f levels can lie within the gap, and absorb light below it.", "Holding 4f in the core leaves false steps in volume: in our tests on insulators it was about 2% too large with Pr or Nd and 1 to 2% too small with Dy to Tm, against about 0.5% too large with La, Y or Lu. So the end members' difference in size, and the mixing energy that comes from it, can be far off where that difference is small.", "Dy is calculated as trivalent, with its 4f electrons held in the core, so their moment and levels are left out. Its PAW file is pslibrary's, regenerated with an added f projector that was set by agreement with VASP.", "Holding 4f in the core leaves false steps in formation energy from one lanthanide to the next. In our tests against measurement, and relative to La₂O₃, the sesquioxides in plain r²SCAN are bound too weakly by 0.4 eV for each Pr, 0.25 for Nd and 0.1 for Sm, and too strongly by up to 0.1 for Tb to Er and 0.2 for Tm. Gd's and Lu's, with 4f in the valence, are 0.15 and 0.2 too weak on that scale. The steps are smaller in alloys. A frozen 4f shell overstates the lanthanides' contraction. In our r²SCAN tests against measured cells, insulators' volumes were typically 2% too large with Pr or Nd and 1 to 2% too small with Dy to Tm, against 0.5% too large with Y, La or Lu.", "Coordinates of k are in the reciprocal axes of the conventional cell."], "caution": "Some of these results are doubtful; see the notes after them.", "structure": {"cell": {"a": 5.29, "b": 7.292, "c": 5.054}, "sites": [[{"Sc": 0.5, "Dy": 0.5}, "4c", 0.0627, 0.25, 0.4823], ["Al", "4a", 0, 0, 0], ["O", "4c", 0.4671, 0.25, 0.6032], ["O", "8d", 0.2003, 0.5537, 0.699]], "relaxed_in": "r²SCAN", "starting_structure": "one between the relaxed ScAlO3 and DyAlO3, both begun in the structure of ScAlO3, which is a measured one from the Crystallography Open Database"}, "values": {"band_gap_eV": 6.58, "band_gap_with_spin_orbit_eV": null, "gap_type": null, "bowing_at_this_x_eV": null, "end_members_gaps_in_this_structure_eV": {"ScAlO3": 6.57, "DyAlO3": 7.46}, "mixing_energy_meV_per_atom": 18.9, "interaction_parameter_eV_per_shared_site": 0.378, "formation_energy_eV_per_atom": -3.601, "density_g_per_cm3": 6.09, "volume_Å3_per_atom": 9.75, "volume_above_vegards_law_percent": 0.5}, "ground_state": {"method": "r²SCAN", "program": "our DFT code", "energy_above_hull_meV_per_atom": 38}, "notes_on_the_results": {"notes": ["Those differ slightly, which adds to the error of any difference between the runs, and can by itself fail a check.", "The conduction bottom has only 35% of its weight at zone-boundary point k = (0, 0.5, 0.5), unlike an end member's, so the gap counts as neither direct nor indirect. It may be narrower in a larger cell.", "The gap with spin–orbit coupling isn't given, since our DFT code can't add it with the PAW data that hold the 4f electrons of Dy in the core.", "The bowing has no value, since a band edge is unlike the end members'. Taken as they stand, the gaps would give 2.46 eV.", "That figure is of the gap from Γ to zone-boundary point k = (0, 0.5, 0.5), which is 6.59 eV in ScAlO3 and 7.80 in DyAlO3.", "Among measured and predicted phases the hull is of Dy3Al5O12 (Ia-3d) and Sc3AlO6 (R-3), and lies 19 meV per atom below the end members in this structure, from which the mixing energy is taken.", "The structure is the supercell's average, in ScAlO3's symmetry, and the atoms lie up to 0.13 Å from its sites. A learned potential took the relaxation's first steps, and DFT finished it.", "The formation energy is relative to hcp Dy (taken without spin, though weak 5d moments would lower that metal by about 20 meV per atom in r²SCAN with 4f frozen), hcp Sc (ferromagnetic in r²SCAN, unlike the real metal; the moments lower that metal by about 40 meV per Sc atom), fcc Al and O₂ molecules."], "on_the_method": {"known_error": "In our tests on 19 crystals other than halides to which it gave over 6 eV, HSE06 missed the measured gap, mostly an edge of absorption, by 0.65 eV on average, and was usually too narrow."}}, "run_times": {"this_property": ["Our DFT code, r²SCAN single point, 2 runs (20 atoms): 8 s (216 k-points) and 9 s (72 k-points, spin-polarised) on 4 vCPUs (AMD EPYC).", "Our DFT code, r²SCAN relaxation (20 atoms, 72 k-points, 5 steps): 8 s on 4 vCPUs (AMD EPYC 9R45).", "Our DFT code, r²SCAN single point with band energies, 2 runs (20 atoms, 72 k-points): 10 s (bands at 30 k-points) and 27 s (bands at 91 k-points) on 4 vCPUs (Intel Xeon).", "The learned potential PET-OMat, first guess at the structure, which DFT may not use (20 atoms): 14 s on 4 vCPUs (Intel Xeon).", "Our DFT code, r²SCAN single point, 5 runs (20 atoms): from 11 s (48 k-points) to 26 s (200 k-points) on 4 vCPUs (Intel Xeon), summing to 1.7 min.", "Our DFT code, r²SCAN relaxation, 2 runs (5 steps): 6 s (20 atoms, 54 k-points) and 57 s (120 atoms, 2×2×2 k-mesh) on 16 vCPUs (Intel Xeon).", "Our DFT code, r²SCAN relaxation (20 atoms, 36 k-points, 5 steps): 18 s on 4 vCPUs (Intel Xeon).", "Our DFT code, r²SCAN single point with band energies, 2 runs: 6 s (20 atoms, 54 k-points, bands at 80 k-points) and 25 s (120 atoms, 1 k-point, bands at 8 k-points) on 16 vCPUs (Intel Xeon).", "Our DFT code, r²SCAN single point with band energies (20 atoms, 54 k-points, bands at 12 k-points): 14 s on 4 vCPUs (Intel Xeon).", "The learned potential PET-OMat, relaxations of the shaken end members, with the choice of their supercell (120 atoms): 32 s on 4 vCPUs (Intel Xeon).", "Our DFT code, HSE06 single point with band energies, 2 runs (20 atoms, bands at 9 k-points): 19 s (36 k-points) and 19 s (6 k-points) on 16 vCPUs (Intel Xeon).", "Our DFT code, HSE06 single point with band energies, 2 runs (20 atoms, bands at 9 k-points): 1.9 min (24 k-points) and 4.4 min (6 k-points) on 16 vCPUs (Intel Xeon).", "icet and the learned potential PET-OMat, search for a special quasirandom structure, and its relaxation to start DFT from (120 atoms): 42 s on 4 vCPUs (Intel Xeon).", "Our DFT code, HSE06 single point with unfolded bands (120 atoms, 1 k-point, bands at 8 k-points): 35 min on 16 vCPUs (Intel Xeon).", "Together these used 12 vCPU-hours.", "Its runs, timed or not, include those on its pure end members."]}}